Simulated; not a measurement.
{"formula": "WMo3Te4Se4", "space_group": "P3m1", "property": "orbital make-up of the electronic states", "method": {"name": "r²SCAN+rVV10, with Löwdin's projections of the states", "program": "our DFT code", "known_error": "In our tests on 61 crystals, our DFT code and VASP agreed within 0.05 eV on a centre and 1 point on a share nine times in ten, but another choice of orbitals often changes a share by 10 to 60% of itself, and typically moves a centre by 0.1 eV, or by 0.3 for an early metal's d and 0.7 for a metal's p."}, "notes": ["Our DFT code projects the states on free atoms' orbitals, made orthogonal by Löwdin's method, and our own script averages over energy, so counts and shares are approximate.", "A shell's centre is the mean energy of the middle 80% of its filled states, over all its element's atoms, and its marks are the means around their 10% and 90% points. Its count includes its share of the bonds, so a formally empty shell has one too.", "Energies are from the valence-band top, and states are counted down to −17 eV. A shell may have gaps between its marks, so its centre is a mean and needn't be a level. Weight in a distant band can pull a mark far out, and the centre too.", "The shares of the highest filled and the lowest empty state are means over any states that are degenerate with them. Those within 0.3 eV can differ, since a flatter band nearby can outweigh that state.", "The rest of the states lies in shells that aren't named, such as most elements' outer s, or in no orbital, as between the atoms. Most metals' empty p shells aren't projected on, so their neighbours' counts and shares take in part of that weight.", "These states are calculated without spin–orbit coupling, which would split Se 4p, Te 5p and W 5d.", "The remaining notes are on the crystal's structure and ground state.", "Without spin–orbit coupling, a narrow gap in r²SCAN+rVV10 of a compound of Sb, Te, Hg or Tl can be too wide as well as too narrow."], "structure": {"cell": {"a": 3.415, "c": 27.369}, "sites": [["W", "1a", 0, 0, 0], ["Mo", "1a", 0, 0, 0.4856], ["Mo", "1b", "1/3", "2/3", 0.2362], ["Mo", "1b", "1/3", "2/3", 0.7497], ["Te", "1a", 0, 0, 0.6823], ["Te", "1a", 0, 0, 0.817], ["Te", "1b", "1/3", "2/3", 0.4182], ["Te", "1b", "1/3", "2/3", 0.5529], ["Se", "1a", 0, 0, 0.1769], ["Se", "1a", 0, 0, 0.2955], ["Se", "1b", "1/3", "2/3", 0.0594], ["Se", "1b", "1/3", "2/3", 0.9406]], "relaxed_in": "r²SCAN+rVV10", "starting_structure": "a calculated one from the Alexandria database"}, "values": {"filled_shells": {"W 5d": {"electrons_per_atom": 4.9, "centre_eV": -3.27, "lower_mark_eV": null, "upper_mark_eV": -1.0}, "Mo 4d": {"electrons_per_atom": 5.4, "centre_eV": -2.56, "lower_mark_eV": -6.6, "upper_mark_eV": -0.6}, "Te 5s": {"electrons_per_atom": 1.8, "centre_eV": -11.29, "lower_mark_eV": -12.7, "upper_mark_eV": -6.4}, "Te 5p": {"electrons_per_atom": 4.0, "centre_eV": -3.13, "lower_mark_eV": -5.5, "upper_mark_eV": -0.8}, "Se 4p": {"electrons_per_atom": 4.2, "centre_eV": -3.8, "lower_mark_eV": -5.9, "upper_mark_eV": -1.8}}, "shares_within_0.3_eV_of_the_valence_band_top_percent": {"Mo 4d": 49, "Te 5p": 42, "W 5d": 3, "Se 4p": 2, "the rest": 4}, "shares_within_0.3_eV_of_the_conduction_band_bottom_percent": {"Mo 4d": 79, "Se 4p": 11, "W 5d": 4, "the rest": 6}, "shares_of_the_highest_filled_state_percent": {"Mo 4d": 82, "Te 5p": 15, "the rest": 2}, "shares_of_the_lowest_empty_state_percent": {"Mo 4d": 83, "Se 4p": 10, "the rest": 7}}, "ground_state": {"method": "r²SCAN+rVV10", "program": "our DFT code", "energy_above_hull_meV_per_atom": 33, "magnetic_order": "none"}, "notes_on_the_results": {"notes": ["Part of W 5d lies far down, among the s bands, which pull its lower mark down to −8.0 eV, so that isn't given as a value."]}, "run_times": {"this_property": ["Our DFT code, r²SCAN+rVV10 single point with density of states (12 atoms, 300 k-points, 1,083-point k-mesh for the density of states): 46 s on 16 vCPUs (AMD EPYC)."]}}